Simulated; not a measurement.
{"formula": "EuRu4Sb12", "space_group": "Im-3", "property": "sound speeds, the Debye temperature, and rough estimates of the thermal conductivity", "method": {"name": "Christoffel's equation for sound, starting from the crystal as relaxed in LDA", "program": "dft", "run_in": "LDA", "by_quantity": ["Debye temperature, longitudinal speed of sound, transverse speed of sound: LDA, from the elastic constants"], "in_general": "The elastic constants, from strained cells in the ground state's own method, give the speeds and the Debye temperature. Cahill's model gives the conductivity of a glass, and Slack's formula a rough one for the crystal, with no scattering calculated and the anharmonicity guessed from Poisson's ratio. In our test on 51 measured crystals, with r²SCAN's elastic constants, Slack's was typically off by a factor of 2.6, either way. The ground state's own program gives the stresses. Our own scripts fit the elastic constants to them, and apply the published formulas."}, "structure": {"cell": {"a": 9.207}, "sites": [["Eu", "2a", 0, 0, 0], ["Ru", "8c", 0.25, 0.25, 0.25], ["Sb", "24g", 0, 0.1583, 0.341]], "relaxed_in": "LDA", "starting_structure": "a calculated one from the Materials Project"}, "values": {"longitudinal_sound_speed_of_a_polycrystal_in_km/s": 4.54, "shear_sound_speed_of_a_polycrystal_in_km/s": 2.42, "Debye_mean_of_the_sound_speeds_in_km/s": 2.68, "highest_sound_speed_in_any_direction_in_km/s": 4.91, "lowest_sound_speed_in_any_direction_in_km/s": 2.14, "acoustic_impedance_of_a_polycrystal_in_MRayl": 39.0, "Debye_temperature_from_the_elastic_constants_in_K": 281, "least_lattice_thermal_conductivity_at_300_K_by_Cahill's_model_in_W/(m_K)": 0.61, "lattice_thermal_conductivity_at_300_K_by_Slack's_formula_in_W/(m_K)": null}, "notes_on_the_results": {"notes": ["Sound, from the elastic constants by the DFT code's LDA: in a polycrystal 4.54 km/s lengthwise and 2.42 in shear, from a bulk modulus of 110 GPa, a shear modulus of 50.3 GPa and a density of 8.58 g/cm³. Its acoustic impedance is 39.0 MRayl.", "The three waves' speeds in km/s are 4.91, 2.14 and 2.14 along a. Over all directions they range from 2.14 to 4.91.", "Debye temperature: 281 K, from a mean speed of 2.68 km/s, which is over the single crystal's directions and weights the slowest waves most.", "Cahill's model gives 0.61 W/(m K) at 300 K for the conductivity that its lattice would have as a glass, which is roughly the least that it could have.", "In LDA it is a metal, whose electrons carry and scatter heat, so Slack's estimate is left out."]}, "run_times": {"this_calculation": ["LDA relaxation in a fixed cell for the elastic constants, 3 runs (17 atoms, 9×9×9 k-mesh, spin-polarised): from 50 s (3 steps) to 13 min (5 steps) on 16 vCPUs, summing to 21 min."]}}